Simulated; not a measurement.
{"formula": "AgNiF3", "space_group": "Cmcm", "property": "phonon spectrum", "method": {"name": "harmonic phonons by finite displacements in r²SCAN+U", "program": "The DFT code for the forces and phonopy 4.13 for the interpolation, with our own scripts for the force constants and sums", "known_error": "In our tests of r²SCAN on magnetic insulators, mostly with a U, the highest optical frequency at Γ, without any longitudinal shift, was typically 1% from the measured one and at worst 35% (17 crystals), and the entropy, which lacks the spins' part, up to 22% too low (4)."}, "notes": ["The force constants are from frozen waves at 12 distinct wavevectors, on a superlattice that is at least 13 Å across.", "The LO–TO splitting is from Born charges and ε∞ found by perturbation theory with PBEsol+U, on the crystal as relaxed in PBEsol+U, with a U of 6.2 eV on Ni, so the longitudinal modes and the highest frequency are less sure than the rest.", "The optical frequencies at Γ are without the shift of the longitudinal modes.", "The sums over the modes are given whether or not the crystal survives to each temperature, and leave out anharmonicity, thermal expansion and the spins' part.", "An instability between the calculated wavevectors could be missed, as could a weak one to a uniform strain.", "The Debye temperature is that of a Debye spectrum with the same mean frequency, and can lie far from the usual one, which rests on the sound waves.", "The dispersion's lines are in the reciprocal axes of the conventional cell, and run from Γ up to the wave that doubles the primitive cell. A point with * is interpolated, which is least sure for the lowest branches, and can make a real mode imaginary. At ζ = 0 the longitudinal modes have their shift for that direction.", "Wavevectors q are in the reciprocal axes of the conventional cell. After ≡ comes the shortest equivalent one.", "The remaining notes are on the crystal's structure and ground state.", "In our tests on five chlorides and bromides, the gap in r²SCAN with a U was up to 1.5 eV too narrow. We have tested no fluoride, whose gap may be several eV too narrow.", "r²SCAN+U can choose the wrong magnetic order, or give one to a crystal that really has none."], "caution": "The crystal's structure or ground state is in some doubt; see the notes after the results.", "values": {"has_imaginary_modes": false, "highest_frequency_cm-1": 525, "optical_frequencies_at_gamma_cm-1": [51, 74, 86, 94, 108, 113, 128, 148, 149, 167, 184, 200, 217, 254, 260, 271, 276, 281, 340, 340, 343, 348, 348, 383, 393, 472, 492], "highest_longitudinal_frequency_at_gamma_cm-1": 525, "frequencies_at_zone_boundary_cm-1": {"q = (0, 0, 1/2)": [36, 36, 50, 50, 77, 77, 90, 90, 135, 135, 162, 162, 186, 186, 188, 188, 269, 269, 274, 274, 311, 311, 342, 342, 358, 358, 385, 385, 515, 515], "q = (1, 0, 0) ≡ (0, 1, 0)": [44, 51, 57, 62, 70, 73, 74, 91, 99, 130, 157, 162, 168, 202, 203, 211, 244, 265, 266, 269, 320, 320, 337, 343, 347, 374, 396, 454, 472, 489], "q = (1, 0, 1/2) ≡ (0, 1, 1/2)": [50, 50, 56, 56, 69, 69, 81, 81, 144, 144, 161, 161, 182, 182, 188, 188, 267, 267, 278, 278, 302, 302, 345, 345, 349, 349, 415, 415, 497, 497], "q = (1/2, 1/2, 1/2)": [76, 76, 82, 82, 90, 90, 155, 155, 157, 157, 185, 185, 221, 221, 239, 239, 251, 251, 273, 273, 291, 291, 348, 348, 354, 354, 376, 376, 480, 480], "q = (1/2, 1/2, 0)": [78, 78, 80, 83, 86, 96, 121, 140, 150, 169, 198, 202, 209, 218, 222, 230, 252, 262, 273, 289, 297, 304, 318, 344, 355, 372, 381, 388, 468, 477]}, "dispersion_cm-1": {"(ζ, 0, 0)": {"ζ = 0": [0, 0, 0, 51, 86, 89, 94, 108, 113, 128, 148, 149, 167, 184, 214, 217, 254, 260, 271, 276, 281, 340, 340, 348, 348, 383, 393, 435, 472, 492], "ζ = 1/2*": [79, 80, 81, 83, 85, 94, 121, 135, 157, 169, 199, 201, 208, 220, 222, 230, 252, 263, 272, 287, 297, 306, 317, 346, 359, 371, 374, 392, 468, 477], "ζ = 1": [44, 51, 57, 62, 70, 73, 74, 91, 99, 130, 157, 162, 168, 202, 203, 211, 244, 265, 266, 269, 320, 320, 337, 343, 347, 374, 396, 454, 472, 489]}, "(0, ζ, 0)": {"ζ = 0": [0, 0, 0, 51, 74, 86, 94, 108, 113, 128, 149, 167, 170, 184, 200, 220, 254, 262, 271, 276, 281, 340, 340, 343, 348, 373, 393, 450, 472, 492], "ζ = 1/2*": [26, 34, 52, 59, 69, 86, 88, 89, 96, 141, 148, 165, 168, 194, 201, 215, 249, 263, 268, 271, 297, 326, 342, 346, 359, 365, 396, 452, 472, 491], "ζ = 1": [44, 51, 57, 62, 70, 73, 74, 91, 99, 130, 157, 162, 168, 202, 203, 211, 244, 265, 266, 269, 320, 320, 337, 343, 347, 374, 396, 454, 472, 489]}, "(0, 0, ζ)": {"ζ = 0": [0, 0, 0, 51, 74, 86, 94, 113, 118, 130, 148, 149, 167, 184, 200, 217, 260, 271, 276, 281, 293, 340, 340, 343, 348, 362, 383, 393, 492, 525], "ζ = 1/4*": [19, 24, 48, 54, 74, 77, 82, 107, 125, 138, 144, 163, 173, 180, 196, 209, 262, 272, 275, 277, 298, 329, 341, 343, 352, 362, 383, 390, 501, 523], "ζ = 1/2": [36, 36, 50, 50, 77, 77, 90, 90, 135, 135, 162, 162, 186, 186, 188, 188, 269, 269, 274, 274, 311, 311, 342, 342, 358, 358, 385, 385, 515, 515]}}, "density_of_states": {"bin_width_cm-1": 40, "percent_of_modes": [1, 11, 11, 11, 9, 9, 10, 9, 12, 8, 2, 2, 5, 0]}, "mean_frequency_cm-1": 233, "mean_frequency_by_element_cm-1": {"Ag": 87, "Ni": 234, "F": 281}, "debye_temperature_of_the_mean_frequency_K": 446, "widest_gap_cm-1": 14, "branch_groups": [{"branches": 28, "range_cm-1": [0, 454], "kinetic_energy_percent": {"F": 58, "Ag": 21, "Ni": 21}}, {"branches": 2, "range_cm-1": [468, 525], "kinetic_energy_percent": {"F": 88, "Ni": 12}}], "zero_point_energy_meV_per_atom": 43.2, "vibrational_free_energy_meV_per_atom": {"50 K": 43, "100 K": 40, "200 K": 25, "298 K": 0, "600 K": -116, "1000 K": -328}, "vibrational_entropy_J_per_K_mol_atoms": {"50 K": 2.9, "100 K": 8.8, "200 K": 19.8, "298 K": 28.1, "600 K": 44.4, "1000 K": 56.8}, "isochoric_heat_capacity_J_per_K_mol_atoms": {"50 K": 5.4, "100 K": 12.0, "200 K": 19.3, "298 K": 22.0, "600 K": 24.1, "1000 K": 24.6}, "isochoric_specific_heat_at_298_K_J_per_g_K": 0.493, "mean_on_site_force_constant_N_per_m": {"Ag": 57, "Ni": 233, "F": 101}, "rms_displacement_along_one_axis_at_298_K_Å": {"Ag": 0.117, "Ni": 0.088, "F": 0.11}, "rms_displacement_along_one_axis_at_0_K_Å": {"Ag": 0.045, "Ni": 0.041, "F": 0.063}, "rms_displacement_by_axis_at_298_K_Å": {"Ag": {"a": 0.125, "b": 0.113, "c": 0.112}, "Ni": {"a": 0.084, "b": 0.096, "c": 0.082}, "F": {"a": 0.109, "b": 0.115, "c": 0.107}}}, "structure": {"cell": {"a": 3.009, "b": 10.575, "c": 7.586}, "sites": [["Ag", "4c", 0, 0.2548, 0.25], ["Ni", "4a", 0, 0, 0], ["F", "4c", 0, 0.9455, 0.25], ["F", "8f", 0, 0.3755, 0.5436]], "relaxed_in": "r²SCAN+U (U = 2.4 eV on Ni)", "starting_structure": "a calculated one from the Materials Project"}, "ground_state": {"method": "r²SCAN+U", "program": "dft", "energy_above_hull_meV_per_atom": 7, "magnetic_order": "antiferromagnetic"}, "notes_on_the_results": {"notes": ["The zone's boundary is listed only where a wave doubles the cell. The softest mode there has 68% of its kinetic energy on Ag, 16% on F and 16% on Ni, and moves the atoms mostly along a. Ag moves furthest.", "The forces are those of its calculated antiferromagnetic order at 0 K.", "The remaining notes are on the crystal's structure and ground state.", "The crystal lies 7 meV per atom above another structure of this formula, one from our own calculations in space group Pnma."]}, "run_times": {"this_property": ["r²SCAN+U single point (10 atoms, 192 k-points, spin-polarised): 39 s on 4 vCPUs (AMD EPYC).", "r²SCAN+U single point, 87 runs (spin-polarised): from 17 s (10 atoms, 192 k-points) to 3.5 min (60 atoms, 32 k-points) on 16 vCPUs (AMD EPYC), summing to 1.9 h.", "PBEsol+U single point (10 atoms, 96 k-points, spin-polarised): 12 s on 4 vCPUs (AMD EPYC).", "PBEsol+U relaxation (10 atoms, 96 k-points, spin-polarised, 7 steps): 26 s on 4 vCPUs (AMD EPYC).", "PBEsol+U relaxation (10 atoms, 320 k-points, spin-polarised, 2 steps): 13 s on 16 vCPUs (AMD EPYC).", "PBEsol+U single point with band energies (10 atoms, 320 k-points, bands at 139 k-points, spin-polarised): 12 s on 16 vCPUs (AMD EPYC).", "PBEsol+U single point with band energies (10 atoms, 320 k-points, bands at 42 k-points, spin-polarised): 23 s on 4 vCPUs (AMD EPYC).", "PBEsol+U DFPT permittivity and Born charges with their ground state (10 atoms, 144 k-points, further k-points of its own for the field's response, spin-polarised): 42 s on 16 vCPUs (AMD EPYC).", "phonopy, phonon spectrum and thermal properties from given force constants (10 atoms): 3 s on 4 vCPUs (AMD EPYC).", "phonopy, phonon density of states from given force constants (10 atoms): 2 s on 4 vCPUs (AMD EPYC).", "phonopy, phonon dispersion from given force constants (10 atoms): 2 s on 4 vCPUs (AMD EPYC).", "Together these used 31 vCPU-hours."]}}